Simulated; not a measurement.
{"formula": "CoIrSe6", "space_group": "P-1", "property": "Bader charges", "method": {"name": "r²SCAN, with Bader's analysis of the density", "program": "our DFT code", "known_error": "In our tests on over 100 crystals, our DFT code's and VASP's mean charges of an element differed by 0.01 e in the median, and by about 0.3 e at most, in perchlorates, where our DFT code's match a calculation with all the electrons."}, "notes": ["A Bader charge is not an oxidation state: in a salt it's usually smaller, and in an alloy it also counts how the atoms share the space.", "Our own script averages the atoms' charges, and gives any maximum of the density on a bond between two like atoms of a non-metal or metalloid to those atoms.", "Electrons between the atoms, as in an electride, count as an atom's unless the density has a maximum there.", "The values leave out spin–orbit coupling."], "caution": "The crystal's structure or ground state is in some doubt; see the notes after the results.", "structure": {"cell": {"a": 5.864, "b": 5.943, "c": 6.051, "alpha": 118.65, "beta": 115.04, "gamma": 93.7}, "sites": [["Co", "1a", 0, 0, 0], ["Ir", "1e", 0.5, 0.5, 0], ["Se", "2i", 0.1842, 0.7053, 0.133], ["Se", "2i", 0.2933, 0.4136, 0.4949], ["Se", "2i", 0.2952, 0.0343, 0.8425]], "relaxed_in": "r²SCAN", "starting_structure": "a calculated one from the Alexandria database"}, "values": {"mean_charges_e": {"Co": 0.53, "Ir": 0.22, "Se": -0.12}, "mean_basin_volumes_Å3": {"Co": 10.6, "Ir": 17.8, "Se": 21.6}}, "ground_state": {"method": "r²SCAN", "program": "our DFT code", "energy_above_hull_meV_per_atom": 82, "magnetic_order": "none"}, "notes_on_the_results": {"notes": ["The remaining notes are on the crystal's structure and ground state.", "The ground state's bands, in r²SCAN, touch or overlap only slightly, and that functional can close a real gap."]}, "run_times": {"this_property": ["Our DFT code, r²SCAN single point with Bader charges (8 atoms, 576 k-points): 25 s on 16 vCPUs (AMD EPYC)."]}}